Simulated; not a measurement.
{"formula": "Pd5ZnSe", "space_group": "P4/mmm", "property": "electron–phonon coupling and superconductivity", "method": {"name": "Harmonic phonons and their coupling to the electrons by linear response in r²SCAN, without spin–orbit coupling, and then the isotropic Eliashberg equations, with an assumed μ* of 0.13, the conventional value (arXiv:cond-mat/9604124), which we take at the phonons' root mean square energy", "program": "dft", "known_error": "In our tests on 39 superconductors it gave 0.3 to 5.5 times the measured transition temperature, and typically 1.3 times, on 20 its λ was typically 1.5 times the value inferred from experiment, and a few metals that hardly superconduct, or don't, got transitions of up to 12 K."}, "notes": ["The mesh of phonons stands for a supercell 12 Å wide. The electrons' smearing of 0.4 eV, with which the phonons were calculated, can hide a weak charge-density wave. For the sums over the Fermi surface, the phonons and their coupling were interpolated onto a much denser mesh.", "A transition temperature of zero means that none was found down to 0.1 K."], "caution": "Some of these results are doubtful; see the notes after them.", "structure": {"cell": {"a": 3.955, "c": 6.997}, "sites": [["Pd", "1a", 0, 0, 0], ["Pd", "4i", 0, 0.5, 0.2708], ["Zn", "1c", 0.5, 0.5, 0], ["Se", "1b", 0, 0, 0.5]], "relaxed_in": "r²SCAN", "starting_structure": "a calculated one from the Materials Project"}, "values": {"electron_phonon_coupling_lambda": 0.2, "lambda_by_the_element_that_moves": {"Pd": 0.16, "Zn": 0.02, "Se": 0.02}, "three_lowest_branches_share_of_lambda_percent": 42, "most_strongly_coupled_share_of_the_zone_that_gives_half_of_lambda_percent": 30, "superconducting_temperature_K": 0.0, "superconducting_temperature_at_other_mu_star_K": {"0.10": 0, "0.16": 0}, "superconducting_temperature_anisotropic_K": 0.0, "sommerfeld_coefficient_with_phonon_enhancement_mJ_per_K2_per_mol_of_formula_units": 4.5, "states_of_both_spins_at_fermi_level_per_eV_per_atom": 0.23, "plasma_energy_eV": 3.0, "root_mean_square_fermi_speed_1e6_m_per_s": 0.48, "coupling_weighted_logarithmic_mean_phonon_energy_meV": 10, "coupling_weighted_root_mean_square_phonon_energy_meV": 13, "lambda_times_mean_square_phonon_energy_meV2": 34, "phonon_energy_below_which_half_of_lambda_lies_meV": 9.4, "highest_phonon_energy_meV": 31}, "ground_state": {"method": "r²SCAN", "program": "dft", "energy_above_hull_meV_per_atom": 0, "magnetic_order": "none"}, "notes_on_the_results": {"notes": ["The density of states is averaged over much less than 0.1 eV, and a mean over that range differs from it.", "With an eighth of the points on the mesh for the Fermi surface, λ comes out 2% higher. The density of states on the mesh for the Fermi surface is 3% below the converged one, so λ is probably about as much too low. The figure that is given for the states at the Fermi level is the converged one, and not the mesh's. The phonons' own mesh wasn't refined. At q = (0.5, 0, 0), q = (0.5, 0, 0.5), q = (0.5, 0.5, 0) and q = (0.5, 0.5, 0.5) in the reciprocal axes of the cell that is given, where a distortion would double the primitive cell, the phonons are merely interpolated, so an instability there could be missed."]}, "run_times": {"this_property": ["r²SCAN single point, 2 runs (7 atoms): 9 s (96 k-points) and 15 s (810 k-points) on 4 vCPUs (Intel Xeon).", "r²SCAN relaxation (7 atoms, 384 k-points, 3 steps): 18 s on 4 vCPUs (Intel Xeon).", "r²SCAN DFPT electron–phonon coupling with its ground state, Boltzmann resistivity and Eliashberg equations (7 atoms, 486 k-points, 18-point q-mesh, 9,216-point fine k- and q-mesh): 4.7 min on 60 vCPUs (Intel Xeon).", "Together these used 4.8 vCPU-hours."]}}